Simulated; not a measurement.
{"formula": "ZnO", "space_group": "P6_3mc", "property": "relaxed structure and ground state", "method": {"name": "r²SCAN", "program": "VASP 6.6.1", "in_general": "The crystal is relaxed with density functional theory in VASP, a plane-wave PAW code, using r²SCAN, a meta-GGA functional, with spin. DFT starts from a learned potential's guess (PET-MAD or PET-OMat) where that lies near the starting structure, and from the starting structure too where the guess goes far. A few collinear magnetic orders are tried wherever a moment survives, and the relaxation keeps the starting symmetry unless such an order lowers it. All this is at 0 K, for perfectly ordered crystals, without zero-point energy, spin–orbit coupling, a Hubbard U or long-range dispersion forces. VASP gives the energies, forces and stresses, and our own optimiser moves the atoms and the cell, with the stress corrected for the finite cutoff."}, "values": {"volume_Å3_per_atom": 11.85, "density_g_per_cm3": 5.7, "formation_energy_eV_per_atom": -1.633, "cohesive_energy_eV_per_atom": 3.77, "band_gap_eV": 1.23, "least_direct_gap_eV": 1.23, "magnetic_order": "none"}, "structure": {"cell": {"a": 3.24, "c": 5.215}, "sites": [["Zn", "2b", "1/3", "2/3", 0], ["O", "2b", "1/3", "2/3", 0.38]], "relaxed_in": "r²SCAN", "starting_structure": "a measured one from the Crystallography Open Database", "before_relaxation": {"space_group": "P6_3mc", "cell": {"a": 3.249, "c": 5.206}, "sites": [["Zn", "2b", "1/3", "2/3", 0], ["O", "2b", "1/3", "2/3", 0.379]]}}, "measured": ["Measured at 298 K: a = 3.249 Å and c = 5.206 Å (Schreyer et al., Journal of Applied Crystallography, 2014; COD 2300450). The relaxed volume is 0.4% smaller. In the measured cell, the relaxed fractional coordinates put every atom within 0.01 Å of its measured place."], "notes_on_the_results": {"notes": ["Relaxed ZnO: space group P6_3mc, 4 atoms in the primitive cell, 11.85 Å³ per atom, 5.70 g/cm³", "Neighbours: Zn has 4 O (3 at 1.97 and 1 at 1.98 Å) [ZnO₄ tetrahedron]. O has 4 Zn (3 at 1.97 and 1 at 1.98 Å). The shortest Zn–Zn distance is 3.21 Å.", "Formation energy: −1.633 eV per atom, from hcp Zn (space group P6_3/mmc) and O₂ molecules.", "Magnetism: no moments survive from a start with parallel spins.", "Band gap (r²SCAN): 1.23 eV, direct, at Γ."]}, "run_times": {"this_calculation": ["VASP, r²SCAN single point, 2 runs (4 atoms): 38 s (144 k-points, spin-polarised, light settings) and 47 s (486 k-points) on 4 vCPUs (AMD EPYC).", "The learned potential PET-OMat, finite-difference Hessian to precondition DFT's relaxation (4 atoms): 13 s on 4 vCPUs (AMD EPYC).", "VASP, r²SCAN relaxation (4 atoms, 144 k-points, 2 steps): 61 s on 4 vCPUs (AMD EPYC).", "VASP, r²SCAN single point with band energies (4 atoms, 245 k-points, bands at 128 k-points): 66 s on 4 vCPUs (AMD EPYC).", "Together these used 15 vCPU-minutes."]}}